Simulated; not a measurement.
{"formula": "Y2IrAgGa4", "space_group": "Amm2", "property": "plasma frequency and Fermi velocity", "method": {"name": "r²SCAN", "program": "The DFT code and BoltzTraP2 26.3.1", "known_error": "In our tests on 28 metals, its plasma frequencies missed the measured ones by 13% in the median and were mostly too high, most of all in the magnets Fe and FeSn, at 1.7 and 2.6 times the measured."}, "notes": ["BoltzTraP2 interpolated the bands from 630 irreducible k-points. The sums over the Fermi surface are at 300 K, without spin–orbit coupling. The plasma frequency is Drude's, unscreened. All electrons are taken to have one mean free path λ, which isn't calculated. Correlations that make electrons heavier are left out."], "values": {"plasma_frequency_eV": 3.79, "rms_fermi_velocity_1e5_m_per_s": 5.17, "resistivity_times_mean_free_path_1e-16_ohm_m2": 18.7, "lowest_plasma_frequency_eV": 3.08, "highest_plasma_frequency_eV": 4.6, "resistivity_times_mean_free_path_along_best_axis_1e-16_ohm_m2": 13.1, "resistivity_times_mean_free_path_along_worst_axis_1e-16_ohm_m2": 26.2}, "structure": {"cell": {"a": 6.626, "b": 4.389, "c": 10.216}, "sites": [["Y", "2a", 0, 0, 0], ["Y", "2b", 0.5, 0, 0.1731], ["Ir", "2a", 0, 0, 0.2877], ["Ag", "2b", 0.5, 0, 0.8829], ["Ga", "4c", 0.1915, 0, 0.7134], ["Ga", "4c", 0.3, 0, 0.4568]], "relaxed_in": "r²SCAN", "starting_structure": "a calculated one from the Open Quantum Materials Database"}, "ground_state": {"method": "r²SCAN", "program": "dft", "energy_above_hull_meV_per_atom": 42, "magnetic_order": "none"}, "notes_on_the_results": {"notes": ["The plasma frequency is 4.60 eV along b, 3.52 along c and 3.08 along a, with a root mean square of 3.79. On their own k-mesh, these sums have 0.38 states per eV and atom at the Fermi level.", "The resistivity times λ is 13.1 × 10⁻¹⁶ Ω m² along b, 21.8 along c and 26.2 along a, with a harmonic mean of 18.7."]}, "run_times": {"this_property": ["r²SCAN single point with band energies (8 atoms, 288 k-points, bands at 102 k-points): 30 s on 4 vCPUs (AMD EPYC).", "r²SCAN single point with band energies, 4 runs (8 atoms, 288 k-points): from 15 s (bands at 240 k-points) to 29 s (bands at 630 k-points) on 16 vCPUs (AMD EPYC), summing to 85 s.", "BoltzTraP2, band interpolation and Boltzmann transport, 3 runs (8 atoms): from 4 s (5 bands, 102 irreducible k-points) to 6 s (6 bands, 630 irreducible k-points) on 4 vCPUs (AMD EPYC), summing to 15 s.", "Together these used 26 vCPU-minutes."]}}